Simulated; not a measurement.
{"formula": "Y3Co2", "space_group": "Cmmm", "property": "Bader charges", "method": {"name": "r²SCAN, with Bader's analysis of the density", "program": "our DFT code", "known_error": "In our tests on over 100 crystals, our DFT code's and VASP's mean charges of an element differed by 0.01 e in the median, and by about 0.3 e at most, in perchlorates, where our DFT code's match a calculation with all the electrons."}, "notes": ["Sites are numbered by element in the order of the structure's list, and are given only where an element's atoms differ by 0.05 e or more.", "A Bader charge is not an oxidation state: in a salt it's usually smaller, and in an alloy it also counts how the atoms share the space.", "Our own script averages the atoms' charges, and gives any maximum of the density on a bond between two like atoms of a non-metal or metalloid to those atoms.", "Electrons between the atoms, as in an electride, count as an atom's unless the density has a maximum there.", "The remaining notes are on the crystal's structure and ground state.", "r²SCAN puts the magnetic metals Cr, Fe and Co too low in energy beside many of their compounds, so one that has been made can seem unstable, most of all where that element is among its competing phases.", "r²SCAN can give a metal moments that are too large, or that the real one lacks, and can choose the wrong order."], "values": {"mean_charges_e": {"Y": 0.99, "Co": -1.49}, "charges_of_unlike_sites_e": {"Y1": 0.5, "Y2": 1.24}, "mean_basin_volumes_Å3": {"Y": 23.2, "Co": 23.8}}, "structure": {"cell": {"a": 3.888, "b": 14.644, "c": 4.122}, "sites": [["Y", "2a", 0, 0, 0], ["Y", "4j", 0, 0.3516, 0.5], ["Co", "4i", 0, 0.2117, 0]], "relaxed_in": "r²SCAN", "starting_structure": "a calculated one from the Alexandria database"}, "ground_state": {"method": "r²SCAN", "program": "our DFT code", "energy_above_hull_meV_per_atom": 42, "magnetic_order": "antiferromagnetic"}, "run_times": {"this_property": ["Our DFT code, r²SCAN single point with Bader charges (10 atoms, 400 k-points, spin-polarised): 41 s on 16 vCPUs (Intel Xeon)."]}}